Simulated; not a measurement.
{"formula": "MnAl2", "space_group": "Pnma", "property": "magnetic ground state among collinear orders", "method": {"name": "r²SCAN", "program": "dft", "known_error": "On metals of V to Ni other than oxides and halides in our tests, it told rightly whether a magnet has a net moment or is an antiferromagnet in 82 of 96, made strong magnets' net moments 14% too large on average, and gave moments to 13 of 22 that have no magnetic order. Its competing phases and elements may have used any of our builds. Put on one zero, their energies agreed within 0.13 meV per atom in nine of ten, but about one magnetic run in fifty ended in another state."}, "notes": ["The moments are spins alone, and a site's is that within a sphere whose radius is about 0.4 of its atom's shortest bond.", "A label such as Al1 counts that element's sites, in the structure's order.", "Plain r²SCAN's moments in the antiferromagnetic metals that we tested were about right where the measured ones are large, but 1 to 2 μB too high where those are about 2 μB or less. Plain r²SCAN also gives moments, small or large, to many metals that have no magnetic order."], "caution": "Some of these results are doubtful; see the notes after them.", "structure": {"cell": {"a": 5.36, "b": 3.859, "c": 8.222}, "sites": [["Mn", "4c", 0.1446, 0.25, 0.1027], ["Al", "4c", 0.1115, 0.25, 0.7678], ["Al", "4c", 0.1415, 0.25, 0.4285]], "relaxed_in": "r²SCAN", "starting_structure": "a calculated one from the Alexandria database"}, "values": {"magnetic_order": "antiferromagnetic", "kind_of_order_is_decided_in_this_method": true, "net_moment_μB_per_formula_unit": 0.0, "site_moments_μB": {"Mn": [2.98, -2.98], "Al1": [0.07, -0.07]}, "list_of_orders": [{"order": "spins opposed in none of the Mn–Mn pairs at 2.82 Å, half at 3.70 Å and half at 6.35 Å", "energy_meV_per_magnetic_atom": -8.4}, {"order": "parallel spins", "energy_meV_per_magnetic_atom": 0}, {"order": "the ground state's order (spins opposed in all of the Mn–Mn pairs at 2.82 Å, none at 3.70 Å and none at 6.35 Å)", "energy_meV_per_magnetic_atom": 18.8}, {"order": "spins opposed in half of the Mn–Mn pairs at 2.82 Å, all at 3.70 Å and none at 6.35 Å", "energy_meV_per_magnetic_atom": 68}]}, "ground_state": {"method": "r²SCAN", "program": "dft", "energy_above_hull_meV_per_atom": 9}, "notes_on_the_results": {"notes": ["By their coarse meshes of k-points, the list's energies can be several meV off.", "Spins are opposed in all of the Mn–Mn pairs at 3.00 Å and in none at 3.61 Å. The spins form alternating (010) layers, 1.9 Å apart.", "This is the lowest state found from 18 collinear starts. The list's distances and energies, per Mn, are from rougher runs with fewer k-points, on the structure relaxed from parallel spins. With the two compared states relaxed and with the full k-points, this state lies 23 meV per Mn below parallel spins. The order that is lowest in the list ends 1.9 meV per Mn above this one. The list leaves out further states, from +77 up.", "By our own fit to the orders' energies, the couplings compete. So a non-collinear order, which this search leaves out, may be lower.", "This order ends lower than in the list, after a relaxation that strains the crystal by up to 2.3% and shifts atoms by up to 0.12 Å."]}}